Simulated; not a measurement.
{"title": "The residual resistivity of TiC (rock salt) with Cl on sites of C, 12.0 for each 100 of all its sites, which is 24% of its C sites", "composition, at.%": {"Ti": 50.0, "C": 38.0, "Cl": 12.0}, "the perfect crystal": "TiC (rock salt), Fm-3m (225)", "series": ["The residual resistivity of TiC (rock salt) with Cl on sites of C", "The residual resistivity of TiC (rock salt) with defects, about 12 for each 100 of all the crystal's sites", "The residual resistivity of carbides with Cl on sites of C, about 12 for each 100 of all the crystal's sites"], "method": "The Kubo–Greenwood formula, summed by our own script on the levels and velocities of plane-wave PAW DFT in VASP 6.6.1, in r²SCAN, PBEsol and LDA, all on structures that PBEsol relaxed at 520 eV on 2×2×2 k-points. Each method has one self-consistent run on each cell, on 8 other inequivalent k-points, at 400 eV, with a Gaussian smearing of 0.1 eV and the PBE PAW datasets C, Cl and Ti_pv. The runs have no spin, and no moments were tried. A periodic cell conducts perfectly by itself, so each one's conductivity, as a mean over directions, was summed with an added scattering rate η of 0.1 to 0.5 eV (a Lorentzian's half width), and fitted to 1/(ρ + aη) + cη. The result is the cells' mean ρ, and the extrapolation is our own. The atoms are at rest, so it leaves out phonons, as well as grain boundaries, surfaces, spin–orbit coupling and localisation beyond the cell.", "structures found by": "Three supercells of different shapes each had 104 Ti and 104 C sites. In each, 25 random C atoms were replaced by Cl. Each cell was shaken and relaxed on the learned potential PET-MAD, and PBEsol then relaxed its atoms and its cell. The disorder is frozen in, and wasn't annealed. We didn't calculate whether the crystal would hold so much, or would hold it in this form, so a real film may instead have other defects, clusters or a second phase.", "our tests": "We compared about 680 of our results with about 3 defects for each 100 sites, in PBEsol, with the dilute limit by another method and program, which they needn't match exactly. In hosts with ample carriers, about 530 defects with no spin gave a median of 0.99 times that limit, with four fifths between 0.78 and 1.22 times, and all between 0.3 and 2.5. Another 70 weak scatterers, whose limit is under 5 µΩ·cm, gave 0.8 to 2.3 times, and 34 that were run with spin 0.2 to 1.9. In semimetals and other hosts with few carriers, 46 gave 0.1 to 3.3 times. That leaves out the cases that we call unresolved and ten whose guests lay in another place, and no larger amount was compared. The functionals share these errors, so their spread is no bound on them.", "lab check": "This method narrowly passed its lab check on crystals. r²SCAN (or PBEsol, for three with moments) was off by a factor of 1.32 on average, where our limit for passing is 1.35, against the measured residual resistivities of 21 crystals with 2 to 26% of vacancies or solutes. It gave 0.6 to 1.3 times the measured value, but 3.5 times for one nitride whose perfect crystal is unstable. It put in the right order all ten pairs that differ only in amount, and whose measured values differ by over 20%. None had interstitials or exchanged atoms, and none was of NiAl, TiN, Ru, Mo, Rh or Ir.", "results": {"r²SCAN": {"the residual resistivity, in µΩ·cm": 136, "the same from each cell alone, µΩ·cm": [134, 140, 135], "the same from η of 0.2 to 0.6 eV, µΩ·cm": 140, "the same for the perfect crystal, which should give zero, µΩ·cm": 3.3, "states at the Fermi level, per eV and atom": 0.37, "the perfect crystal's states there": 0.14}, "PBEsol": {"the residual resistivity, in µΩ·cm": 132, "the same from each cell alone, µΩ·cm": [128, 135, 133], "the same from η of 0.2 to 0.6 eV, µΩ·cm": 136, "the same for the perfect crystal, which should give zero, µΩ·cm": 7.7, "states at the Fermi level, per eV and atom": 0.39, "the perfect crystal's states there": 0.15}, "LDA": {"the residual resistivity, in µΩ·cm": 132, "the same from each cell alone, µΩ·cm": [128, 135, 134], "the same from η of 0.2 to 0.6 eV, µΩ·cm": 136, "the same for the perfect crystal, which should give zero, µΩ·cm": 8.7, "states at the Fermi level, per eV and atom": 0.39, "the perfect crystal's states there": 0.15}}, "the methods' range, as % of their mean": 3, "the resistivity over the number of defects for each 100 of all the sites, µΩ·cm": {"r²SCAN": 11, "PBEsol": 11, "LDA": 11}, "each element's rough share of the states at the Fermi level within the atoms' spheres, in r²SCAN, %": {"Ti": 93, "C": 6, "Cl": 2}, "the relaxed cells, in PBEsol": {"density, g/cm³": 4.86, "the perfect crystal's density, g/cm³": 5.01, "swelling over the perfect crystal with as many sites, % by volume (unsure by 0.5 points or more)": 12.9, "the largest principal strain of any cell against the perfect crystal, at equal volumes, % (unsure by up to 2 points)": 0.7, "rms move of the atoms from their sites, Å": 0.21, "shortest and typical distance from an atom of the first element to the nearest of the second, Å": {"Cl–Cl": [2.79, 2.97], "Cl–C": [2.97, 3.09], "Cl–Ti": [2.25, 2.33], "C–C": [3.0, 3.08], "C–Ti": [1.95, 2.04], "Ti–Ti": [2.6, 2.86]}}, "the first cell": {"vectors, Å": [[6.751, -8.937, 6.719], [-11.176, -6.682, -0.047], [4.455, -6.735, -11.196]], "atoms, Å": [["C", -2.24, -17.82, -4.83], ["C", -2.21, -8.93, -9.03], ["C", 6.75, -15.67, -2.27], ["C", 2.28, -11.22, -6.72], ["C", 4.45, -9.01, -6.71], ["C", -4.45, -13.42, -6.69], ["C", 2.26, -13.47, -4.5], ["C", 4.47, -11.25, -4.53], ["C", -4.51, -15.66, -4.56], ["C", 2.38, -15.69, -2.25], ["C", 4.47, -13.45, -2.29], ["C", -4.4, -8.95, -6.72], ["C", 4.52, -15.7, -0.01], ["C", 6.73, -13.45, -0.1], ["C", -2.22, -11.14, -6.77], ["C", 0.02, -8.98, -6.74], ["C", 2.25, -6.81, -6.66], ["C", -6.68, -11.19, -6.79], ["C", -2.22, -13.43, -4.47], ["C", 0.02, -11.15, -4.49], ["C", -4.46, -11.17, -4.51], ["C", 2.17, -11.23, -2.34], ["C", 4.47, -8.99, -2.19], ["C", -4.53, -13.37, -2.26], ["C", 0.05, -15.64, 0.11], ["C", 2.24, -13.44, -0.04], ["C", -4.44, -15.59, -0.01], ["C", -4.46, -6.74, -4.51], ["C", -2.23, -15.59, 2.24], ["C", -0.06, -6.77, -4.48], ["C", 2.29, -4.44, -4.46], ["C", -6.69, -8.9, -4.46], ["C", -2.21, -11.12, -2.26], ["C", 2.24, -6.73, -2.19], ["C", -2.22, -13.35, -0.01], ["C", -0.04, -11.18, -0.03], ["C", 2.24, -8.97, 0.07], ["C", 4.48, -6.7, 0.08], ["C", -4.49, -11.22, -0.06], ["C", -0.03, -13.36, 2.23], ["C", 4.49, -8.8, 2.27], ["C", -4.44, -13.36, 2.2], ["C", -6.74, -6.62, -2.34], ["C", 2.19, -13.39, 4.33], ["C", 4.51, -11.11, 4.62], ["C", -4.42, -15.51, 4.47], ["C", -4.51, -8.93, -2.28], ["C", -2.26, -6.69, -2.22], ["C", -8.93, -8.91, -2.25], ["C", -2.22, -8.93, 0.04], ["C", 0.06, -6.71, 0.01], ["C", 2.23, -4.55, -0.04], ["C", -6.74, -8.97, -0.13], ["C", -2.23, -11.14, 2.21], ["C", 0.08, -8.94, 2.26], ["C", 2.26, -6.68, 2.25], ["C", -6.7, -11.18, 2.14], ["C", -2.22, -13.35, 4.43], ["C", 0.02, -11.14, 4.42], ["C", 2.26, -8.89, 4.48], ["C", 4.49, -6.68, 4.39], ["C", -4.42, -11.12, 4.34], ["C", -6.75, -4.4, -0.08], ["C", 0.01, -20.13, -4.55], ["C", -2.18, -4.53, 0.04], ["C", 0.06, -2.27, 0.04], ["C", -2.07, -6.7, 2.28], ["C", 0.08, -4.5, 2.26], ["C", -4.52, -15.67, -9.03], ["C", 2.36, -15.66, -6.71], ["C", 4.51, -13.43, -6.74], ["C", 6.7, -11.2, -6.82], ["C", 2.23, -17.87, -4.54], ["C", 4.49, -15.66, -4.52], ["C", 6.71, -13.38, -4.54], ["C", 2.25, -9.04, -8.95], ["C", 4.44, -6.81, -8.95], ["C", -4.47, -11.2, -9.01], ["C", 0.07, -13.42, -6.67], ["Cl", 8.97, -13.43, -2.29], ["Cl", -0.02, -17.95, -2.31], ["Cl", -0.01, -15.68, -4.36], ["Cl", 6.63, -11.22, -2.3], ["Cl", -2.05, -15.61, -2.25], ["Cl", -2.13, -17.87, -0.27], ["Cl", 2.3, -8.93, -4.4], ["Cl", 4.43, -6.74, -4.41], ["Cl", -0.06, -13.56, -2.27], ["Cl", 4.38, -11.23, 0.1], ["Cl", 4.52, -13.24, 2.22], ["Cl", 6.81, -11.25, 2.34], ["Cl", -2.25, -8.98, -4.42], ["Cl", 0.01, -8.95, -2.25], ["Cl", -6.66, -11.21, -2.33], ["Cl", 2.32, -11.19, 2.11], ["Cl", -0.13, -4.33, -2.37], ["Cl", 6.79, -17.84, -4.41], ["Cl", 8.86, -15.69, -4.41], ["Cl", -4.43, -6.76, 0.15], ["Cl", -8.88, -6.72, 0.04], ["Cl", -4.53, -8.88, 2.16], ["Cl", -2.15, -15.56, -6.95], ["Cl", -2.16, -13.45, -9.01], ["Cl", 0.0, -11.17, -9.06], ["Ti", 6.66, -13.42, -6.79], ["Ti", 2.27, -19.93, -4.6], ["Ti", 4.32, -17.9, -4.57], ["Ti", 6.46, -15.4, -4.57], ["Ti", 8.93, -13.23, -4.8], ["Ti", 0.43, -13.4, -8.6], ["Ti", 2.49, -11.23, -8.93], ["Ti", 4.5, -8.99, -8.95], ["Ti", -2.23, -18.05, -6.9], ["Ti", 0.39, -15.65, -6.7], ["Ti", 2.41, -13.43, -6.68], ["Ti", 4.47, -11.24, -6.75], ["Ti", 0.05, -18.1, -4.83], ["Ti", 2.47, -15.65, -4.52], ["Ti", 4.47, -13.41, -4.54], ["Ti", 6.71, -11.24, -4.81], ["Ti", -6.48, -11.41, -8.94], ["Ti", 2.45, -17.84, -2.25], ["Ti", 4.5, -15.72, -2.28], ["Ti", 6.5, -13.66, -2.22], ["Ti", -4.64, -13.46, -8.72], ["Ti", -2.47, -10.98, -9.01], ["Ti", -0.04, -8.74, -8.73], ["Ti", 2.29, -6.99, -8.72], ["Ti", -4.68, -15.68, -6.8], ["Ti", -2.26, -13.16, -6.54], ["Ti", 0.05, -11.19, -6.56], ["Ti", 2.28, -9.06, -6.87], ["Ti", 4.47, -6.79, -6.86], ["Ti", -2.51, -15.64, -4.61], ["Ti", 0.01, -13.25, -4.67], ["Ti", 2.22, -11.42, -4.53], ["Ti", 4.69, -9.22, -4.54], ["Ti", -2.34, -17.81, -2.86], ["Ti", 0.44, -15.74, -1.82], ["Ti", 2.43, -13.51, -2.29], ["Ti", 4.23, -11.21, -2.47], ["Ti", 0.33, -17.86, 0.16], ["Ti", 2.39, -15.68, 0.09], ["Ti", 4.46, -13.69, -0.23], ["Ti", 6.71, -11.01, 0.03], ["Ti", -4.44, -11.16, -6.7], ["Ti", -2.25, -8.96, -6.88], ["Ti", -0.03, -6.75, -6.74], ["Ti", 2.28, -4.75, -6.55], ["Ti", -4.32, -13.35, -4.54], ["Ti", -2.22, -11.35, -4.49], ["Ti", 0.01, -8.94, -4.78], ["Ti", 1.99, -6.55, -4.45], ["Ti", -4.65, -15.43, -2.24], ["Ti", -2.45, -13.19, -2.28], ["Ti", -0.06, -11.24, -2.35], ["Ti", 2.44, -8.88, -1.94], ["Ti", 4.43, -6.9, -1.94], ["Ti", -2.25, -15.38, 0.22], ["Ti", -0.03, -13.41, 0.2], ["Ti", 1.94, -11.29, -0.31], ["Ti", 4.5, -8.75, 0.12], ["Ti", -8.74, -8.92, -4.27], ["Ti", -0.01, -15.64, 2.22], ["Ti", 2.03, -13.63, 2.2], ["Ti", 4.58, -10.78, 2.62], ["Ti", -6.69, -10.98, -4.76], ["Ti", -4.62, -8.95, -4.47], ["Ti", -2.17, -6.69, -4.47], ["Ti", 0.18, -4.71, -4.79], ["Ti", -4.26, -11.21, -2.34], ["Ti", -2.45, -8.91, -1.98], ["Ti", 0.01, -6.65, -2.23], ["Ti", 2.2, -4.59, -2.27], ["Ti", -4.44, -13.37, -0.01], ["Ti", -2.21, -11.18, 0.01], ["Ti", 0.05, -8.94, 0.23], ["Ti", 2.2, -6.68, 0.04], ["Ti", -4.44, -15.38, 2.21], ["Ti", -2.21, -13.33, 2.25], ["Ti", -0.18, -11.16, 2.26], ["Ti", 2.24, -8.71, 2.26], ["Ti", 4.47, -6.68, 2.23], ["Ti", -2.22, -15.51, 4.27], ["Ti", -0.01, -13.33, 4.36], ["Ti", 2.21, -11.12, 4.46], ["Ti", 4.46, -8.78, 4.34], ["Ti", -6.69, -8.7, -2.28], ["Ti", -4.47, -6.68, -2.47], ["Ti", -2.53, -4.51, -2.04], ["Ti", 0.0, -1.89, -1.97], ["Ti", -6.72, -11.29, 0.11], ["Ti", -4.57, -9.25, -0.25], ["Ti", -1.96, -6.68, 0.01], ["Ti", 0.08, -4.53, 0.21], ["Ti", -4.41, -11.35, 2.21], ["Ti", -2.02, -8.92, 2.23], ["Ti", 0.07, -6.7, 2.29], ["Ti", 2.21, -4.54, 2.26], ["Ti", -4.39, -13.38, 4.38], ["Ti", -2.17, -11.16, 4.4], ["Ti", 0.05, -8.93, 4.44], ["Ti", -8.97, -9.2, -0.14], ["Ti", -6.66, -6.5, -0.38], ["Ti", -4.63, -4.46, -0.34], ["Ti", -1.98, -2.5, 0.04], ["Ti", 0.02, -22.23, -4.47], ["Ti", -7.0, -9.19, 1.86]]}, "run_times": ["relaxations with the learned potential PET-MAD, and not DFT, 4 runs (208 atoms): 20 to 56 s each on 4 vCPUs (AMD EPYC, Intel Xeon).", "PBEsol relaxation, in VASP, 5 runs (208 atoms): 537 to 4,673 s each on 32 vCPUs (AMD EPYC, Intel Xeon).", "r²SCAN single point with optical matrix elements, in VASP, 6 runs (208 atoms): 1,675 to 3,228 s each on 32 vCPUs (AMD EPYC, Intel Xeon).", "PBEsol single point with optical matrix elements, in VASP, 6 runs (208 atoms): 1,288 to 3,324 s each on 32 vCPUs (AMD EPYC).", "LDA single point with optical matrix elements, in VASP, 6 runs (208 atoms): 1,264 to 3,521 s each on 32 vCPUs (AMD EPYC)."]}